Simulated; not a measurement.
{"formula": "SrPd", "space_group": "Pnma", "property": "electric field gradients and quadrupole couplings", "method": {"name": "r²SCAN", "program": "our DFT code", "known_error": "In our tests on 74 crystals, 83 quadrupole couplings of various elements lay typically 10% from the measured ones, and within 25% four times in five, though small ones can be far off."}, "notes": ["The gradients are for atoms at rest. Vzz is the tensor's principal value of largest size. A coupling is the size of eQVzz/h, for the isotope's tabulated quadrupole moment Q (Stone, IAEA, INDC(NDS)-0833, 2021).", "The gradient at Pd is what is left of large parts that cancel. In our repeats of gradients over 0.3 × 10²¹ V/m² that passed our other checks, our DFT code's and VASP's sizes differed by over a quarter at 3 of 36 sites of Pd and 12 of 55 of Pt."], "caution": "Some of these results are doubtful; see the notes after them.", "values": {"sites": {"Sr": {"Vzz_1e21_V_per_m2": -4.19, "asymmetry": 0.31, "isotope": "87Sr", "quadrupole_coupling_size_MHz": 30.9, "highest_NQR_line_MHz": 5.11}, "Pd": {"Vzz_1e21_V_per_m2": 6.55, "asymmetry": 0.45, "Vzz_axis": "at 90° to its shortest bond (to Pd)", "isotope": "105Pd", "quadrupole_coupling_size_MHz": 105, "highest_NQR_line_MHz": 30.2}}}, "structure": {"cell": {"a": 7.993, "b": 4.505, "c": 6.037}, "sites": [["Sr", "4c", 0.1824, 0.25, 0.1308], ["Pd", "4c", 0.0347, 0.25, 0.6244]], "relaxed_in": "r²SCAN", "starting_structure": "a calculated one from the Alexandria database"}, "ground_state": {"method": "r²SCAN", "program": "our DFT code", "energy_above_hull_meV_per_atom": 8, "magnetic_order": "none"}, "notes_on_the_results": {"notes": ["By Löwdin's projections, Pd's d orbitals hold 9.48 electrons, and dxy + dx²−y² − (dxz + dyz)/2 − dz² is −0.02, with z along the axis of Vzz. These counts move charge from anions to cations, so they compare only between sites with like neighbours, and to about 0.03 electron. A positive imbalance makes Vzz more positive, but uneven p orbitals, which aren't counted, often outweigh it.", "At Sr, a coarser mesh of k-points may change the gradient by up to a quarter, or by 0.04 × 10²¹ V/m² where it is small.", "The remaining notes are on the crystal's structure and ground state.", "The crystal lies 8 meV per atom above another structure of this formula, one from the Materials Project in space group Cmcm."]}, "run_times": {"this_property": ["Our DFT code, r²SCAN single point with electric field gradients, 2 runs (8 atoms): 12 s (864 k-points) and 19 s (1,820 k-points) on 16 vCPUs (AMD EPYC).", "Our DFT code, r²SCAN single point (8 atoms, 384 k-points): 27 s on 4 vCPUs (AMD EPYC).", "Together these used 10 vCPU-minutes."]}}